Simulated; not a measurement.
{"formula": "C28H34N4", "space_group": "P-1", "property": "refractive index and optical absorption", "method": {"name": "r²SCAN+rVV10 by independent particles, moved to HSE06's gap, without excitons, local fields, phonons or spin–orbit coupling", "program": "dft", "known_error": "In our tests on three crystals of molecules or rare-gas atoms the refractive index was 6 to 9% too high, partly because their relaxed cells are denser than the measured ones."}, "notes": ["Local fields, which are strong in a molecule or a molecular ion, would lower the index most along its bonds, and can halve the birefringence.", "The onsets rest on HSE06's gap, which is too narrow in such crystals, and leave out excitons, which lower a real edge and so take back much of that error, or reverse it. In our two tests, that gap lay 0.3 and 0.4 eV above the measured edge of absorption.", "Coordinates of k are in the reciprocal axes of the conventional cell.", "The remaining notes are on the crystal's structure and ground state.", "In a crystal of molecules, the gap in r²SCAN+rVV10 was typically 35 to 45% narrower than by G₀W₀ in our tests."], "caution": "Some of these results are doubtful; see the notes after them.", "structure": {"cell": {"a": 7.024, "b": 8.627, "c": 9.593, "alpha": 81.8, "beta": 84.3, "gamma": 76.01}, "sites": [["C", "2i", -0.016, 0.212, 0.023], ["C", "2i", 0.1523, 0.2938, 0.0266], ["C", "2i", 0.173, 0.3281, 0.176], ["C", "2i", 0.1781, 0.7052, 0.4014], ["C", "2i", 0.1831, 0.8648, 0.3881], ["C", "2i", 0.2445, 0.4355, 0.5424], ["C", "2i", 0.2474, 0.6003, 0.5218], ["C", "2i", 0.2615, 0.9247, 0.4932], ["C", "2i", 0.3097, 0.3431, 0.6639], ["C", "2i", 0.3236, 0.6613, 0.6295], ["C", "2i", 0.3303, 0.8253, 0.6115], ["C", "2i", 0.3827, 0.4142, 0.7654], ["C", "2i", 0.4411, 0.0639, 0.0448], ["C", "2i", 0.4613, 0.3113, 0.8971], ["H", "2i", 0.0321, 0.8063, 0.0852], ["H", "2i", 0.0098, 0.0943, 0.0869], ["H", "2i", 0.0398, 0.4111, 0.2129], ["H", "2i", 0.1539, 0.7153, 0.935], ["H", "2i", 0.1166, 0.4096, 0.9599], ["H", "2i", 0.1201, 0.6572, 0.3203], ["H", "2i", 0.1246, 0.9458, 0.2973], ["H", "2i", 0.1902, 0.3848, 0.4612], ["H", "2i", 0.1912, 0.2176, 0.2504], ["H", "2i", 0.2662, 0.0508, 0.4809], ["H", "2i", 0.2991, 0.3802, 0.1807], ["H", "2i", 0.3079, 0.2167, 0.6855], ["H", "2i", 0.3344, 0.0128, 0.1158], ["H", "2i", 0.3906, 0.8698, 0.6935], ["H", "2i", 0.394, 0.7623, 0.1323], ["H", "2i", 0.4578, 0.9057, 0.8882], ["H", "2i", 0.4857, 0.3893, 0.9716], ["N", "2i", 0.3352, 0.2044, 0.958], ["N", "2i", 0.3901, 0.567, 0.7492]], "relaxed_in": "r²SCAN+rVV10", "starting_structure": "a measured one from the Crystallography Open Database"}, "values": {"refractive_index_at_long_wavelengths": 1.77, "electronic_permittivity": 3.13, "refractive_index_at_589_nm": 1.82, "refractive_index_at_589_nm_by_polarisation": {"at 33° from a": 1.57, "at 39° from c": 1.83, "at 40° from b": 2.03}, "birefringence_at_long_wavelengths": 0.395, "birefringence_at_589_nm": 0.462, "abbe_number": 20, "onset_of_direct_absorption_at_1_per_μm_eV": 3.53, "onset_above_band_gap_eV": 0.02, "onset_of_direct_absorption_at_10_per_μm_eV": 4.47, "direct_absorption_at_589_nm_per_μm": 0, "efficiency_of_an_ideal_solar_cell_0.5_μm_thick_by_direct_absorption_percent": 1.1}, "ground_state": {"method": "r²SCAN+rVV10", "program": "dft", "energy_above_hull_meV_per_atom": 139, "magnetic_order": "none"}, "notes_on_the_results": {"notes": ["Every transition is moved up by 1.02 eV, which makes the least direct gap 3.51 eV, as in HSE06. That is also its band gap.", "The transition across r²SCAN+rVV10's least direct gap, at the zone-boundary point k = (0.5, 0.5, 0), is weak: its Kane energy 2|p|²/m is 0.08 eV, as a mean over polarisations. The first transition at that point whose mean Kane energy is 1 eV or more lies 1.32 eV higher.", "Some polarisation reaches 1 per μm at 3.51 eV, but from 4.00 to 4.34 eV none does, and only at 4.80 eV do they all. The first polarisation lies at 41° from c and the last at 33° from a, 75° apart. In between, the strongest absorption falls back to 0.00 per μm, at 4.14 eV.", "Up to 11 eV, the mean ε₂, smoothed by 0.1 eV, has 5 peaks, of which the lowest in energy and the most prominent are 0.40 at 3.8 eV, 4.8 at 5.3 eV, 3.5 at 6.1 eV and 1.7 at 7.9 eV.", "A weaker band lies below the main absorption, and the onset at 1 per μm may be either's.", "The remaining notes are on the crystal's structure and ground state.", "Its volume ends 5% smaller than in the measured structure from which it began. The calculation leaves out thermal and zero-point expansion."]}, "run_times": {"this_property": ["HSE06 single point with band energies (66 atoms, 18 k-points, bands at 6 k-points): 27 s on 32 vCPUs (AMD EPYC).", "r²SCAN+rVV10 single point with independent-particle optics (66 atoms, 36 k-points, 228 bands, k·p interpolation between the k-points): 42 s on 16 vCPUs (AMD EPYC).", "r²SCAN+rVV10 single point with independent-particle optics (66 atoms, 36 k-points, 1 k-point for the optics, 83 empty bands): 31 s on 16 vCPUs (AMD EPYC).", "Together these used 34 vCPU-minutes."]}}